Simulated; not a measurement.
{"formula": "Mo", "space_group": "Im-3m", "property": "surface energy and work function", "of": {"face": "(1 0 0)", "termination": "Mo, with Mo at 1.58 Å beneath it as cut"}, "method": {"name": "r²SCAN on a slab", "program": "dft", "known_error": "In our r²SCAN tests, work functions were 0.2 eV too low on average and up to 0.7 (37 faces of 16 crystals), and five elements' mean surface energies within 21% of measurement; compounds' are untested."}, "notes": ["The surface stress is rough: in our test on one face of a metal, it went from 0.8 to 1.9 N/m with the mesh and the thickness.", "The cut breaks 60.4 Mo–Mo (2.73 to 3.15 Å) bonds per nm², for the two new faces together.", "The slab is bare and stoichiometric. A learned potential (PET-OMat) chose its cut and starting positions, from which r²SCAN relaxed it. A reconstruction may have been missed, and no other thickness was tried."], "structure": {"cell": {"a": 3.151}, "sites": [["Mo", "2a", 0, 0, 0]], "relaxed_in": "r²SCAN", "starting_structure": "a measured one from the Crystallography Open Database", "slab": {"atoms": 10, "thickness_A": 15.8, "surface_cell": {"a": 3.15, "b": 3.15, "gamma": 90.0}}}, "values": {"surface_energy_J_per_m2": 3.49, "work_function_eV": 3.78, "tensile_surface_stress_averaged_over_directions_N_per_m": 2.4, "outer_atoms_move_out_from_slab_middle_A": {"Mo": -0.17}}, "measured": ["The measured work function is 4.6 ± 0.15 eV, at room temperature, by photoelectric yield, on a polycrystalline film (Eastman, Physical Review B, 1970).", "The measured work function is 4.45 eV, on the (100) face, on a single crystal (quoted by Tran et al., arXiv:1902.07811, 2019).", "The measured work function is 4.95 eV, on the (110) face, on a single crystal (quoted by Tran et al., arXiv:1902.07811, 2019).", "The measured work function is 4.52 eV, on the (111) face, on a single crystal (quoted by Tran et al., arXiv:1902.07811, 2019).", "The measured work function is 4.36 eV, on the (211) face, on a single crystal (quoted by Tran et al., arXiv:1902.07811, 2019).", "The measured mean surface energy is 3 J/m² (quoted by Gitzhofer et al., Materials, 2021).", "A measured value depends on the face, and on how clean and flat the surface was.", "Measured on Mo (Im-3m): mean surface energy 2.6 J/m².", "Measured on Mo (Im-3m): mean surface energy 1.96 J/m² (solid at melting point).", "Measured on Mo (Im-3m): mean surface energy 1.96 J/m² (solid-vapor, at the melting point).", "Measured: work function 4.3 eV (bcc, (100) face, field emission).", "Measured: work function 4.53 eV (bcc, (100) face, mean of 4 values, photoemission)."], "ground_state": {"method": "r²SCAN", "program": "dft", "energy_above_hull_meV_per_atom": 0, "magnetic_order": "none"}, "notes_on_the_results": {"notes": ["Another cut of this face gives 3.37 J/m²."]}, "run_times": {"this_property": ["The learned potential PET-OMat, screening and relaxations of candidate slabs, 3 runs (at most 112 atoms): from 15 s (1 face) to 25 s (7 faces) on 16 vCPUs, summing to 56 s.", "r²SCAN relaxation in a fixed cell, 4 runs (cell with vacuum): from 9 s (7 atoms, 196 k-points, 5 steps) to 55 s (20 atoms, 81 k-points, 4 steps) on 16 vCPUs, summing to 1.8 min.", "r²SCAN single point, 6 runs: from 11 s (1 atom, 12,000 k-points) to 25 s (1 atom, 13,260 k-points) on 4 vCPUs (AMD EPYC), summing to 1.9 min.", "r²SCAN single point, 2 runs (cell with vacuum): 11 s (12 atoms, 260 k-points) and 13 s (20 atoms, 169 k-points) on 16 vCPUs (AMD EPYC).", "Together these used 57 vCPU-minutes.", "These runs were for 4 cuts of its faces together."]}}